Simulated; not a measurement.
{"material": "amorphous AlSmO₃ on InAs", "family": "amorphous insulators on silicon, germanium and other cubic channels", "design": {"channel": "InAs", "host": "Sm", "guest": "Al", "share": 0.5, "nitrogen": 0}, "what": "one periodic stack of amorphous AlSmO₃ and InAs(001), with two interfaces", "formula": "Al32In48Sm32As40O108", "method": "A stack is periodic, with two abrupt interfaces on InAs(001), and has no native oxide, interlayer, hydrogen or fixed charge. Both of the channel's faces end in In. The insulator has just enough extra anions to take the electrons of the faces' cut bonds. The insulator was melted and quenched between the faces by the learned potential PET-MAD, with every mass set to 25 u, under restraints that keep the channel whole, its back bonds free of anions, the anions apart and the film unpolarised. Then r²SCAN relaxed it for up to about eight steps at one k-point, with the channel's inner planes held, and lined up the two sides by the potentials at their atoms. The insulator's edges are medians over 6 cells of the glass alone, which PET-MAD quenched and r²SCAN relaxed. They are from PBE0 with 1/ε∞ of exact exchange, in one snapshot of PET-MAD's zero-point and 300 K vibrations. The channel's edges are HSE06's at r²SCAN's lattice, with the valence edge raised as spin–orbit coupling raises r²SCAN's. The code is our DFT code, but for the channel's lattice and spin–orbit shift and the glass's ε∞, which are VASP's.", "check_against_measurements": {"summary": "This method failed its check, against internal photoemission from one group on 12 channels and photoemission from seven groups on silicon. Between channels, a change in the insulator's conduction edge over the channel's valence edge was 0.68 eV off (root mean square), where 0.5 was allowed and predicting no change gives 0.70. A change of insulator was 0.69 eV off for electrons, against 0.64, and 0.87 for holes, against 0.92. Without silica, both were about twice as far off as predicting no change. Against internal photoemission, the conduction edges of insulators other than silica lay 0.5 eV too low on silicon, on average, and 0.5 eV too high on germanium. Barriers for holes were 0.7 eV too high on average, and Al₂O₃'s and HfO₂'s on silicon 0.9 to 2.3 eV too high. Nine of the alloy channels weren't compared, SiGe among them. The channel's gap, which the barrier for electrons subtracts, is unchecked, as are the density, the permittivity and the bonds.", "properties": {}}, "known_limit": "Where our DFT code holds a lanthanide's 4f shell in the core, it uses pslibrary's PAW files with an added f projector. That projector was set by agreement with VASP, so a repeat in VASP isn't wholly independent.", "caveats": ["The potential feels no long-range field, and it sets where the ions near the interface end up, and so the interface's dipole. Melting eight pairs again in r²SCAN moved their mean barriers by up to 0.7 eV, and the standard errors leave that out.", "A stack has a gap if r²SCAN gives it over 0.3 eV at its one k-point. The others are averaged in, and the mean is unsound if they are the majority.", "The learned potential treated Sm as Y. DFT has Sm with its 4f shell in the core, so the edges leave out any 4f levels.", "By our own rule, a cell is partly crystallised if its cations' strongest Bragg peak is over half a perfect crystal's. Glassy ones have 0.15 to 0.4 of it, and some lie between.", "The hybrid's gaps of these glasses can miss those of real films by about 2 eV either way. Silica's is 9.9 eV against a measured 8.9 (Afanas'ev and Stesmans, 2000)."], "against_photoemission": "This very pair wasn't compared. In the check's Al₂O₃ on InAs, the insulator's conduction edge over the channel's valence edge is 0.26 eV above one group's measured value, and the barrier for holes is 0.80 eV above what follows from that group's gap of the insulator. This design may miss by another amount.", "this_stack": {"electron_barrier_ev": 3.133, "hole_barrier_ev": 2.859, "r2scan_gap_at_one_k_point_ev": 1.103}, "mean_of_all_stacks": {"electron_barrier_ev": 3.504, "hole_barrier_ev": 2.487, "percent_with_a_gap": 100.0}, "partly_crystallised": false, "strongest_bragg_peak_of_the_cations": 0.124, "mean_atom_of_the_channel_faces": {"bonds_to_insulator_anions": 2.438, "bonds_to_insulator_cations": 0.312, "bonds_along_the_face": 0.0, "share_with_under_four_bonds": 0.062}, "largest_force_left_ev_angstrom": 0.459, "quench_ps": 13.8, "structure_from_learned_potential": {"lattice_angstrom": [[12.219, 0.0, 0.0], [0.0, 12.219, 0.0], [0.0, 0.0, 32.678]], "sites_fractional": [["In", 0.0377, 0.0275, 0.4725], ["In", 0.2613, 0.2705, 0.4873], ["In", 0.0148, 0.5268, 0.4635], ["In", 0.2336, 0.7457, 0.4705], ["In", 0.5086, 0.0356, 0.4592], ["In", 0.7163, 0.2486, 0.4528], ["In", 0.4411, 0.4502, 0.461], ["In", 0.7147, 0.8021, 0.4906], ["As", 0.1304, 0.3751, 0.4241], ["As", 0.3577, 0.1429, 0.4218], ["As", 0.123, 0.8801, 0.4202], ["As", 0.3608, 0.6258, 0.4205], ["As", 0.6041, 0.3841, 0.4109], ["As", 0.8812, 0.1277, 0.4235], ["As", 0.6239, 0.8792, 0.423], ["As", 0.8608, 0.6428, 0.4264], ["In", 0.0032, 0.2553, 0.3757], ["In", 0.2501, 0.0, 0.3746], ["In", 0.9947, 0.7474, 0.3762], ["In", 0.2435, 0.4965, 0.3734], ["In", 0.4912, 0.2423, 0.3708], ["In", 0.7576, 0.0022, 0.3754], ["In", 0.4969, 0.7457, 0.3756], ["In", 0.7583, 0.5099, 0.3754], ["As", 0.125, 0.125, 0.3272], ["As", 0.375, 0.375, 0.3272], ["As", 0.125, 0.625, 0.3272], ["As", 0.375, 0.875, 0.3272], ["As", 0.625, 0.125, 0.3272], ["As", 0.875, 0.375, 0.3272], ["As", 0.625, 0.625, 0.3272], ["As", 0.875, 0.875, 0.3272], ["In", 0.0, 0.0, 0.2804], ["In", 0.25, 0.25, 0.2804], ["In", 0.0, 0.5, 0.2804], ["In", 0.25, 0.75, 0.2804], ["In", 0.5, 0.0, 0.2804], ["In", 0.75, 0.25, 0.2804], ["In", 0.5, 0.5, 0.2804], ["In", 0.75, 0.75, 0.2804], ["As", 0.125, 0.375, 0.2337], ["As", 0.375, 0.125, 0.2337], ["As", 0.125, 0.875, 0.2337], ["As", 0.375, 0.625, 0.2337], ["As", 0.625, 0.375, 0.2337], ["As", 0.875, 0.125, 0.2337], ["As", 0.625, 0.875, 0.2337], ["As", 0.875, 0.625, 0.2337], ["In", 0.0, 0.25, 0.187], ["In", 0.25, 0.0, 0.187], ["In", 0.0, 0.75, 0.187], ["In", 0.25, 0.5, 0.187], ["In", 0.5, 0.25, 0.187], ["In", 0.75, 0.0, 0.187], ["In", 0.5, 0.75, 0.187], ["In", 0.75, 0.5, 0.187], ["As", 0.125, 0.125, 0.1402], ["As", 0.375, 0.375, 0.1402], ["As", 0.125, 0.625, 0.1402], ["As", 0.375, 0.875, 0.1402], ["As", 0.625, 0.125, 0.1402], ["As", 0.875, 0.375, 0.1402], ["As", 0.625, 0.625, 0.1402], ["As", 0.875, 0.875, 0.1402], ["In", 0.9998, 0.0013, 0.0913], ["In", 0.252, 0.2451, 0.0955], ["In", 0.9948, 0.511, 0.0935], ["In", 0.2549, 0.7427, 0.0929], ["In", 0.5019, 0.9981, 0.0941], ["In", 0.7602, 0.2455, 0.0931], ["In", 0.5097, 0.4925, 0.0954], ["In", 0.7496, 0.7531, 0.0919], ["As", 0.1316, 0.3812, 0.0514], ["As", 0.3821, 0.1297, 0.0467], ["As", 0.1362, 0.8717, 0.042], ["As", 0.3766, 0.6062, 0.0495], ["As", 0.6564, 0.3937, 0.0501], ["As", 0.8831, 0.1267, 0.0404], ["As", 0.624, 0.8809, 0.0444], ["As", 0.8731, 0.6313, 0.0405], ["In", 0.9825, 0.321, 0.0003], ["In", 0.2669, 0.0024, 0.9974], ["In", 0.9881, 0.7724, 0.9948], ["In", 0.2951, 0.4366, 0.0028], ["In", 0.532, 0.2565, 0.0123], ["In", 0.721, 0.0201, 0.9907], ["In", 0.5144, 0.7204, 0.0073], ["In", 0.737, 0.5295, 0.9852], ["O", 0.7909, 0.1044, 0.5726], ["O", 0.6286, 0.9482, 0.94], ["O", 0.7741, 0.7459, 0.6145], ["O", 0.5689, 0.0027, 0.693], ["Sm", 0.75, 0.7172, 0.8144], ["O", 0.3308, 0.2359, 0.7437], ["O", 0.1199, 0.8611, 0.6321], ["O", 0.4492, 0.5222, 0.9045], ["Sm", 0.8621, 0.0833, 0.6367], ["Al", 0.7428, 0.2452, 0.6969], ["Al", 0.8316, 0.6684, 0.5729], ["O", 0.2575, 0.9047, 0.6988], ["Sm", 0.1703, 0.6123, 0.8454], ["O", 0.1889, 0.2983, 0.8003], ["Al", 0.1016, 0.0705, 0.847], ["O", 0.1086, 0.653, 0.4951], ["O", 0.1023, 0.5201, 0.5854], ["Sm", 0.8499, 0.2533, 0.5415], ["O", 0.7833, 0.1247, 0.7279], ["Al", 0.0674, 0.6213, 0.5485], ["Al", 0.8821, 0.9924, 0.5443], ["O", 0.3408, 0.5502, 0.5937], ["Al", 0.5605, 0.3885, 0.6913], ["Sm", 0.2386, 0.8826, 0.7661], ["O", 0.3951, 0.8439, 0.811], ["Al", 0.2107, 0.167, 0.7664], ["Al", 0.3575, 0.6213, 0.9259], ["O", 0.9828, 0.3496, 0.7613], ["O", 0.9606, 0.7865, 0.9331], ["Sm", 0.1182, 0.1712, 0.5634], ["O", 0.7769, 0.761, 0.7395], ["Al", 0.774, 0.1322, 0.8494], ["Sm", 0.2023, 0.7482, 0.6784], ["O", 0.9381, 0.9531, 0.5928], ["Sm", 0.2169, 0.0089, 0.6464], ["Al", 0.5058, 0.7511, 0.8073], ["Al", 0.9504, 0.4887, 0.8424], ["Al", 0.9721, 0.561, 0.6866], ["O", 0.0746, 0.1167, 0.6321], ["Al", 0.8974, 0.6819, 0.905], ["O", 0.7716, 0.3525, 0.7423], ["O", 0.9985, 0.9645, 0.8545], ["Sm", 0.7034, 0.2739, 0.925], ["O", 0.9302, 0.3815, 0.883], ["Sm", 0.9541, 0.7438, 0.746], ["Al", 0.3101, 0.3493, 0.7147], ["O", 0.5732, 0.091, 0.7788], ["O", 0.0902, 0.1871, 0.8784], ["Al", 0.5529, 0.0672, 0.6429], ["O", 0.5855, 0.2611, 0.719], ["O", 0.1585, 0.7984, 0.8322], ["O", 0.3475, 0.2706, 0.8633], ["O", 0.4431, 0.9893, 0.5222], ["O", 0.8451, 0.5656, 0.6634], ["O", 0.3698, 0.019, 0.9451], ["O", 0.549, 0.7874, 0.5224], ["O", 0.7842, 0.7585, 0.8838], ["Sm", 0.2121, 0.4786, 0.6326], ["O", 0.5788, 0.6777, 0.8493], ["Sm", 0.7138, 0.9624, 0.7239], ["Al", 0.5082, 0.4225, 0.9362], ["Sm", 0.3376, 0.5737, 0.7428], ["O", 0.6541, 0.2076, 0.858], ["Al", 0.97, 0.2407, 0.8974], ["Sm", 0.1082, 0.8687, 0.5619], ["O", 0.4386, 0.7234, 0.9489], ["O", 0.1842, 0.4395, 0.8775], ["O", 0.9684, 0.715, 0.5721], ["Sm", 0.0788, 0.2691, 0.6656], ["O", 0.3017, 0.048, 0.7675], ["O", 0.9616, 0.1164, 0.5262], ["Al", 0.0691, 0.4007, 0.5582], ["O", 0.2206, 0.7084, 0.7446], ["O", 0.7518, 0.9331, 0.5286], ["Sm", 0.86, 0.9302, 0.897], ["Al", 0.6303, 0.2797, 0.6209], ["O", 0.8436, 0.9339, 0.6757], ["O", 0.6838, 0.1545, 0.6508], ["O", 0.6239, 0.1367, 0.4884], ["Al", 0.4989, 0.2435, 0.864], ["O", 0.9192, 0.7663, 0.8135], ["O", 0.4282, 0.43, 0.7142], ["O", 0.5311, 0.3474, 0.8235], ["O", 0.3702, 0.6812, 0.5189], ["O", 0.0513, 0.4452, 0.9527], ["O", 0.8497, 0.1615, 0.8934], ["O", 0.5624, 0.7225, 0.6539], ["O", 0.9875, 0.2148, 0.9504], ["Sm", 0.2646, 0.1621, 0.9108], ["Al", 0.8705, 0.4431, 0.7618], ["O", 0.1345, 0.0565, 0.9636], ["Sm", 0.5643, 0.9866, 0.8306], ["Sm", 0.6968, 0.4843, 0.5372], ["O", 0.5995, 0.5288, 0.6888], ["O", 0.9867, 0.6017, 0.8742], ["Al", 0.1137, 0.3991, 0.7733], ["O", 0.9327, 0.5597, 0.7385], ["Al", 0.3159, 0.675, 0.5702], ["Sm", 0.6581, 0.2566, 0.7834], ["O", 0.5543, 0.5354, 0.4978], ["O", 0.1181, 0.3116, 0.5196], ["O", 0.2723, 0.8786, 0.5145], ["Al", 0.2976, 0.0392, 0.5293], ["Sm", 0.6004, 0.7566, 0.9135], ["O", 0.2689, 0.3218, 0.6649], ["Sm", 0.4777, 0.5697, 0.6389], ["O", 0.4809, 0.0971, 0.8789], ["O", 0.7707, 0.3576, 0.4976], ["Sm", 0.5994, 0.7913, 0.5969], ["O", 0.2255, 0.021, 0.8672], ["O", 0.7523, 0.6725, 0.5276], ["O", 0.5247, 0.2963, 0.913], ["O", 0.6492, 0.4416, 0.9417], ["O", 0.8343, 0.5058, 0.8107], ["Al", 0.0303, 0.8574, 0.8194], ["O", 0.9835, 0.9115, 0.5149], ["O", 0.6489, 0.674, 0.9717], ["O", 0.5619, 0.6067, 0.5762], ["O", 0.2925, 0.6868, 0.8854], ["O", 0.8861, 0.9949, 0.9592], ["Al", 0.1812, 0.4305, 0.9301], ["O", 0.18, 0.7087, 0.568], ["O", 0.9928, 0.498, 0.525], ["O", 0.7166, 0.3339, 0.5818], ["O", 0.2217, 0.013, 0.5767], ["O", 0.4515, 0.3944, 0.9848], ["O", 0.6202, 0.8358, 0.7957], ["O", 0.4878, 0.884, 0.8859], ["Sm", 0.3727, 0.2479, 0.6106], ["Sm", 0.621, 0.0625, 0.5515], ["Sm", 0.9495, 0.1745, 0.7571], ["O", 0.1868, 0.0934, 0.4974], ["O", 0.5849, 0.9654, 0.6062], ["O", 0.8285, 0.1885, 0.8062], ["O", 0.1808, 0.3188, 0.5974], ["Al", 0.2612, 0.3668, 0.8394], ["Al", 0.4987, 0.9999, 0.9199], ["O", 0.8178, 0.5294, 0.5814], ["Sm", 0.3082, 0.8628, 0.87], ["O", 0.0927, 0.1052, 0.7956], ["O", 0.2593, 0.5413, 0.9521], ["Sm", 0.7075, 0.6616, 0.6838], ["O", 0.7395, 0.9923, 0.8518], ["O", 0.8443, 0.3768, 0.9664], ["O", 0.3103, 0.4963, 0.8168], ["O", 0.5063, 0.3636, 0.6371], ["O", 0.208, 0.4409, 0.7355], ["O", 0.0668, 0.496, 0.8099], ["Sm", 0.482, 0.5136, 0.8356], ["O", 0.1163, 0.1889, 0.7231], ["O", 0.3119, 0.6063, 0.6731], ["Sm", 0.8491, 0.4119, 0.629], ["O", 0.5421, 0.1792, 0.5962], ["O", 0.6448, 0.1701, 0.9746], ["Sm", 0.9351, 0.8176, 0.6354], ["O", 0.4752, 0.6306, 0.7814], ["O", 0.3991, 0.7918, 0.5841], ["O", 0.2431, 0.3139, 0.9511], ["O", 0.0232, 0.6988, 0.6833], ["Sm", 0.4474, 0.1077, 0.7293], ["Al", 0.5107, 0.6437, 0.5274], ["Al", 0.9964, 0.083, 0.9705], ["O", 0.8907, 0.2438, 0.6718], ["O", 0.3221, 0.1841, 0.5451], ["Al", 0.4095, 0.842, 0.5322], ["O", 0.0524, 0.8832, 0.7667], ["O", 0.9664, 0.3173, 0.5843], ["O", 0.8489, 0.5765, 0.9354], ["Al", 0.9234, 0.4564, 0.931], ["O", 0.4014, 0.1045, 0.6529], ["O", 0.0398, 0.4517, 0.6642], ["O", 0.6998, 0.3549, 0.6628]]}, "structure_after_r2scan": {"lattice_angstrom": [[12.219, 0.0, 0.0], [0.0, 12.219, 0.0], [0.0, 0.0, 32.678]], "sites_fractional": [["In", 0.0201, 0.0061, 0.4747], ["In", 0.2135, 0.2377, 0.4852], ["In", 0.0105, 0.5276, 0.4633], ["In", 0.2285, 0.7485, 0.4758], ["In", 0.494, 0.0297, 0.4587], ["In", 0.7127, 0.2393, 0.4509], ["In", 0.4916, 0.5027, 0.4398], ["In", 0.7019, 0.8012, 0.4907], ["As", 0.1283, 0.3747, 0.4254], ["As", 0.3469, 0.1415, 0.4218], ["As", 0.1219, 0.8742, 0.4213], ["As", 0.3498, 0.6408, 0.4168], ["As", 0.619, 0.374, 0.4021], ["As", 0.8796, 0.1212, 0.4235], ["As", 0.6168, 0.8791, 0.4228], ["As", 0.8609, 0.6454, 0.4262], ["In", 0.001, 0.2513, 0.3763], ["In", 0.2457, 0.9962, 0.3747], ["In", 0.9953, 0.7459, 0.3759], ["In", 0.2415, 0.4926, 0.3729], ["In", 0.4818, 0.2346, 0.3702], ["In", 0.7541, 0.9995, 0.3755], ["In", 0.4987, 0.7507, 0.3736], ["In", 0.7688, 0.5163, 0.3732], ["As", 0.125, 0.125, 0.3272], ["As", 0.375, 0.375, 0.3272], ["As", 0.125, 0.625, 0.3272], ["As", 0.375, 0.875, 0.3272], ["As", 0.625, 0.125, 0.3272], ["As", 0.875, 0.375, 0.3272], ["As", 0.625, 0.625, 0.3272], ["As", 0.875, 0.875, 0.3272], ["In", 0.0, 0.0, 0.2804], ["In", 0.25, 0.25, 0.2804], ["In", 0.0, 0.5, 0.2804], ["In", 0.25, 0.75, 0.2804], ["In", 0.5, 0.0, 0.2804], ["In", 0.75, 0.25, 0.2804], ["In", 0.5, 0.5, 0.2804], ["In", 0.75, 0.75, 0.2804], ["As", 0.125, 0.375, 0.2337], ["As", 0.375, 0.125, 0.2337], ["As", 0.125, 0.875, 0.2337], ["As", 0.375, 0.625, 0.2337], ["As", 0.625, 0.375, 0.2337], ["As", 0.875, 0.125, 0.2337], ["As", 0.625, 0.875, 0.2337], ["As", 0.875, 0.625, 0.2337], ["In", 0.0, 0.25, 0.187], ["In", 0.25, 0.0, 0.187], ["In", 0.0, 0.75, 0.187], ["In", 0.25, 0.5, 0.187], ["In", 0.5, 0.25, 0.187], ["In", 0.75, 0.0, 0.187], ["In", 0.5, 0.75, 0.187], ["In", 0.75, 0.5, 0.187], ["As", 0.125, 0.125, 0.1402], ["As", 0.375, 0.375, 0.1402], ["As", 0.125, 0.625, 0.1402], ["As", 0.375, 0.875, 0.1402], ["As", 0.625, 0.125, 0.1402], ["As", 0.875, 0.375, 0.1402], ["As", 0.625, 0.625, 0.1402], ["As", 0.875, 0.875, 0.1402], ["In", 0.0017, 0.9984, 0.0909], ["In", 0.2483, 0.2481, 0.0962], ["In", 0.9937, 0.5128, 0.0919], ["In", 0.2529, 0.7431, 0.0935], ["In", 0.5003, 0.9998, 0.0953], ["In", 0.7553, 0.2488, 0.0948], ["In", 0.5059, 0.4969, 0.095], ["In", 0.7492, 0.7517, 0.0909], ["As", 0.1253, 0.3749, 0.0504], ["As", 0.3859, 0.1374, 0.0496], ["As", 0.1425, 0.8678, 0.041], ["As", 0.3612, 0.598, 0.0491], ["As", 0.6613, 0.4036, 0.0526], ["As", 0.8709, 0.1244, 0.0439], ["As", 0.6085, 0.8726, 0.0446], ["As", 0.878, 0.6403, 0.0384], ["In", 0.9842, 0.3059, 0.9977], ["In", 0.2936, 0.9906, 0.0029], ["In", 0.9886, 0.7845, 0.9889], ["In", 0.2911, 0.4213, 0.0018], ["In", 0.535, 0.2654, 0.0173], ["In", 0.7075, 0.0251, 0.0003], ["In", 0.4912, 0.716, 0.0064], ["In", 0.7465, 0.5276, 0.9856], ["O", 0.7859, 0.0953, 0.5742], ["O", 0.6624, 0.9662, 0.9403], ["O", 0.7692, 0.7574, 0.5993], ["O", 0.5632, 0.979, 0.6915], ["Sm", 0.7338, 0.7795, 0.823], ["O", 0.3129, 0.2008, 0.7382], ["O", 0.1125, 0.8598, 0.6413], ["O", 0.4753, 0.5276, 0.9091], ["Sm", 0.8464, 0.0661, 0.6403], ["Al", 0.7346, 0.2357, 0.6952], ["Al", 0.8281, 0.6684, 0.564], ["O", 0.2417, 0.8959, 0.7138], ["Sm", 0.1656, 0.5873, 0.8389], ["O", 0.1863, 0.2602, 0.8006], ["Al", 0.1174, 0.0411, 0.8567], ["O", 0.1117, 0.6426, 0.4963], ["O", 0.084, 0.5125, 0.5874], ["Sm", 0.8518, 0.2472, 0.5392], ["O", 0.7955, 0.1032, 0.7226], ["Al", 0.0638, 0.614, 0.5493], ["Al", 0.8736, 0.9779, 0.5474], ["O", 0.3308, 0.5438, 0.5961], ["Al", 0.5431, 0.3672, 0.692], ["Sm", 0.2223, 0.8758, 0.7819], ["O", 0.3796, 0.8218, 0.8201], ["Al", 0.2211, 0.1318, 0.7714], ["Al", 0.355, 0.5981, 0.9243], ["O", 0.9843, 0.2934, 0.7536], ["O", 0.9686, 0.7645, 0.926], ["Sm", 0.0962, 0.1607, 0.5704], ["O", 0.787, 0.7483, 0.7567], ["Al", 0.7715, 0.0968, 0.8508], ["Sm", 0.1876, 0.7425, 0.6863], ["O", 0.9313, 0.9392, 0.5963], ["Sm", 0.2001, 0.0195, 0.6617], ["Al", 0.4911, 0.7391, 0.8044], ["Al", 0.9437, 0.4318, 0.8435], ["Al", 0.9524, 0.5528, 0.69], ["O", 0.0493, 0.1132, 0.6394], ["Al", 0.8963, 0.6651, 0.8963], ["O", 0.7678, 0.3308, 0.7372], ["O", 0.0031, 0.9532, 0.8672], ["Sm", 0.7161, 0.2619, 0.9275], ["O", 0.9229, 0.3392, 0.8868], ["Sm", 0.9673, 0.698, 0.7636], ["Al", 0.2874, 0.3109, 0.7085], ["O", 0.5903, 0.0751, 0.7786], ["O", 0.0962, 0.1659, 0.8807], ["Al", 0.5435, 0.0534, 0.6444], ["O", 0.5786, 0.2469, 0.7215], ["O", 0.153, 0.7816, 0.8448], ["O", 0.3588, 0.2542, 0.8607], ["O", 0.4329, 0.9845, 0.5219], ["O", 0.8313, 0.5864, 0.6645], ["O", 0.4017, 0.9986, 0.9518], ["O", 0.5429, 0.7867, 0.5257], ["O", 0.7668, 0.7453, 0.8925], ["Sm", 0.1974, 0.4619, 0.6334], ["O", 0.5769, 0.6725, 0.8426], ["Sm", 0.7009, 0.943, 0.7302], ["Al", 0.5207, 0.4172, 0.9392], ["Sm", 0.3214, 0.5406, 0.7433], ["O", 0.6604, 0.1861, 0.86], ["Al", 0.9697, 0.2036, 0.8998], ["Sm", 0.1012, 0.8656, 0.5689], ["O", 0.4045, 0.7214, 0.9458], ["O", 0.1862, 0.4118, 0.8752], ["O", 0.9654, 0.707, 0.5699], ["Sm", 0.0424, 0.259, 0.6822], ["O", 0.3397, 0.0332, 0.7826], ["O", 0.9529, 0.0957, 0.5281], ["Al", 0.0632, 0.3923, 0.557], ["O", 0.179, 0.6747, 0.7627], ["O", 0.7471, 0.9322, 0.5254], ["Sm", 0.8455, 0.9173, 0.9101], ["Al", 0.617, 0.2751, 0.6194], ["O", 0.8165, 0.9047, 0.6771], ["O", 0.6597, 0.1491, 0.6507], ["O", 0.6101, 0.135, 0.4836], ["Al", 0.5107, 0.2348, 0.8659], ["O", 0.9245, 0.7269, 0.839], ["O", 0.4003, 0.3943, 0.7088], ["O", 0.5405, 0.3371, 0.8258], ["O", 0.3623, 0.6822, 0.5213], ["O", 0.0543, 0.4218, 0.9505], ["O", 0.8498, 0.12, 0.8962], ["O", 0.577, 0.7007, 0.6631], ["O", 0.987, 0.1823, 0.9531], ["Sm", 0.2984, 0.143, 0.9157], ["Al", 0.8753, 0.3941, 0.7609], ["O", 0.1723, 0.0528, 0.965], ["Sm", 0.4895, 0.9842, 0.8237], ["Sm", 0.6871, 0.4766, 0.5356], ["O", 0.5705, 0.506, 0.7025], ["O", 0.9749, 0.5428, 0.8774], ["Al", 0.1054, 0.354, 0.7729], ["O", 0.9111, 0.5232, 0.7402], ["Al", 0.3092, 0.6692, 0.5732], ["Sm", 0.672, 0.2471, 0.7873], ["O", 0.5458, 0.5442, 0.4958], ["O", 0.0733, 0.2886, 0.5173], ["O", 0.2634, 0.8762, 0.5217], ["Al", 0.2867, 0.0324, 0.531], ["Sm", 0.5898, 0.7118, 0.912], ["O", 0.233, 0.2814, 0.6605], ["Sm", 0.4716, 0.5553, 0.6416], ["O", 0.4819, 0.0907, 0.8841], ["O", 0.7615, 0.3502, 0.4944], ["Sm", 0.5931, 0.7849, 0.6042], ["O", 0.2443, 0.9947, 0.8753], ["O", 0.7524, 0.6613, 0.5182], ["O", 0.5289, 0.293, 0.9141], ["O", 0.6598, 0.433, 0.944], ["O", 0.8322, 0.4156, 0.8115], ["Al", 0.0211, 0.8359, 0.8374], ["O", 0.9735, 0.8924, 0.5179], ["O", 0.6256, 0.6544, 0.9757], ["O", 0.5522, 0.6005, 0.5768], ["O", 0.3115, 0.6382, 0.8758], ["O", 0.9406, 0.9518, 0.9713], ["Al", 0.1822, 0.4062, 0.9279], ["O", 0.1733, 0.6997, 0.5716], ["O", 0.9913, 0.4923, 0.5239], ["O", 0.7106, 0.329, 0.5818], ["O", 0.2261, 0.0257, 0.5839], ["O", 0.4533, 0.3945, 0.9857], ["O", 0.5821, 0.8413, 0.787], ["O", 0.5048, 0.8723, 0.8891], ["Sm", 0.3594, 0.2314, 0.6037], ["Sm", 0.6144, 0.0605, 0.5489], ["Sm", 0.9578, 0.0882, 0.7648], ["O", 0.1684, 0.0705, 0.4996], ["O", 0.5687, 0.9634, 0.6046], ["O", 0.8366, 0.1512, 0.8086], ["O", 0.1858, 0.3257, 0.5842], ["Al", 0.2598, 0.3366, 0.8379], ["Al", 0.5243, 0.9892, 0.9215], ["O", 0.8104, 0.533, 0.5786], ["Sm", 0.3148, 0.8277, 0.8868], ["O", 0.1286, 0.0485, 0.8031], ["O", 0.2579, 0.5199, 0.9489], ["Sm", 0.6931, 0.6308, 0.7065], ["O", 0.7519, 0.9537, 0.8479], ["O", 0.8514, 0.3697, 0.9664], ["O", 0.3028, 0.4601, 0.8112], ["O", 0.4913, 0.3557, 0.6366], ["O", 0.1842, 0.3967, 0.731], ["O", 0.0534, 0.4507, 0.8077], ["Sm", 0.4726, 0.503, 0.8362], ["O", 0.1175, 0.12, 0.7271], ["O", 0.3, 0.5992, 0.6772], ["Sm", 0.838, 0.4128, 0.6279], ["O", 0.5323, 0.1867, 0.5888], ["O", 0.639, 0.1728, 0.9801], ["Sm", 0.913, 0.7889, 0.6396], ["O", 0.4535, 0.6196, 0.7801], ["O", 0.3917, 0.784, 0.5882], ["O", 0.2506, 0.2989, 0.9524], ["O", 0.0124, 0.6844, 0.6945], ["Sm", 0.46, 0.0995, 0.7285], ["Al", 0.5026, 0.645, 0.529], ["Al", 0.0339, 0.0581, 0.9712], ["O", 0.8649, 0.2421, 0.6657], ["O", 0.3131, 0.1809, 0.5355], ["Al", 0.4041, 0.8404, 0.537], ["O", 0.0157, 0.8698, 0.7836], ["O", 0.9621, 0.3134, 0.5864], ["O", 0.8486, 0.5688, 0.9345], ["Al", 0.9293, 0.4505, 0.927], ["O", 0.4031, 0.0984, 0.6549], ["O", 0.0163, 0.4443, 0.6661], ["O", 0.6799, 0.3502, 0.663]]}, "definitions": "The barrier for holes is the channel's valence edge less the insulator's, and that for electrons is the insulator's conduction edge less the channel's. By our own rule, the glass's valence edge passes over one filled level for every 20 anions, which in oxides usually puts it 0.2 to 0.7 eV under the highest, and with nitrogen can put it further. Its conduction edge passes over up to as many empty levels that are spread over fewer than ten atoms.", "run_times": ["r²SCAN and HSE06 on the channel's crystal in our DFT code (8 atoms): 52 s on 16 vCPUs (AMD EPYC).", "melt, quench and vibrations of the glass with PET-MAD, 6 runs (105 atoms): 2,243 to 2,611 s each on 4 vCPUs (AMD EPYC).", "r²SCAN relaxation of the glass in our DFT code, 6 runs (105 atoms): 200 to 678 s each on 16 vCPUs (AMD EPYC, Intel Xeon).", "levels of the glass in our DFT code, once with HSE06 and twice with dielectric-dependent PBE0, 6 runs (105 atoms): 163 to 250 s each on 16 vCPUs (AMD EPYC).", "melt and quench of the insulator on the channel with PET-MAD, 10 runs (260 atoms): 699 to 1,397 s each on 16 vCPUs (AMD EPYC, Intel Xeon).", "r²SCAN relaxation of the stack in our DFT code, 10 runs (260 atoms): 432 to 1,750 s each on 16 vCPUs (AMD EPYC, Intel Xeon)."]}